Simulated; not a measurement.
{"formula": "Ba2Zn3Al4Sn", "space_group": "P-4m2", "property": "orbital make-up of the electronic states", "method": {"name": "r²SCAN, with Löwdin's projections of the states", "program": "our DFT code", "known_error": "In our tests on 61 crystals, our DFT code and VASP agreed within 0.05 eV on a centre and 1 point on a share nine times in ten, but another choice of orbitals often changes a share by 10 to 60% of itself, and typically moves a centre by 0.1 eV, or by 0.3 for an early metal's d and 0.7 for a metal's p."}, "notes": ["Our DFT code projects the states on free atoms' orbitals, made orthogonal by Löwdin's method, and our own script averages over energy, so counts and shares are approximate.", "A shell's centre is the mean energy of the middle 80% of its filled states, over all its element's atoms, and its marks are the means around their 10% and 90% points. Its count includes its share of the bonds, so a formally empty shell has one too.", "In our tests against measurement (in arXiv:1505.05245 and arXiv:2007.11150), r²SCAN put the d states of Zn and Cd 1.6 to 3.2 eV too high.", "Energies are from the Fermi level, and states are counted down to −17 eV. A shell may have gaps between its marks, so its centre is a mean and needn't be a level. Weight in a distant band can pull a mark far out, and the centre too.", "Densities of states are of both spins, and are converged to about 5%, except beside narrow peaks and in dips. Those at the Fermi level are averaged over about 0.1 eV, so beside a steep edge they take in its tail.", "The rest of the states lies in shells that aren't named, such as most elements' outer s, or in no orbital, as between the atoms. Most metals' empty p shells aren't projected on, so their neighbours' counts and shares take in part of that weight.", "The empty d shell of Ba is projected on for the shares, and not for the counts.", "The d shell of Ba is wide enough to take in part of the neighbours' states, so its weight at the Fermi level can be too high.", "These states are calculated without spin–orbit coupling, which would split Ba 5p and Sn 5p."], "values": {"filled_shells": {"Ba 5p": {"electrons_per_atom": 5.9, "centre_eV": -13.39, "lower_mark_eV": -13.5, "upper_mark_eV": -12.4}, "Zn 3d": {"electrons_per_atom": 10.0, "centre_eV": -7.33, "lower_mark_eV": -7.5, "upper_mark_eV": -7.2}, "Al 3p": {"electrons_per_atom": 2.8, "centre_eV": -2.46, "lower_mark_eV": -7.4, "upper_mark_eV": -0.5}, "Sn 5s": {"electrons_per_atom": 1.3, "centre_eV": -7.81, "lower_mark_eV": -9.5, "upper_mark_eV": -3.3}, "Sn 5p": {"electrons_per_atom": 3.1, "centre_eV": -3.28, "lower_mark_eV": -6.7, "upper_mark_eV": -0.9}}, "states_at_the_fermi_level_per_eV_per_atom": 0.37, "mean_states_per_eV_per_atom_in_ranges_from_the_fermi_level": {"−1.5 to 0 eV": 0.49, "−0.3 to 0 eV": 0.41, "0 to 0.3 eV": 0.28, "0 to 1.5 eV": 0.29}, "shares_at_the_fermi_level_percent": {"Al 3p": 46, "Ba 5d": 26, "Sn 5p": 7, "Sn 5s": 1, "Zn 3d": 1, "the rest": 19}, "states_at_the_fermi_level_per_eV_per_atom_of_its_element": {"Ba 5d": 0.48, "Zn 3d": 0.011, "Al 3p": 0.43, "Sn 5s": 0.041, "Sn 5p": 0.25}}, "structure": {"cell": {"a": 4.531, "c": 11.352}, "sites": [["Ba", "2g", 0, 0.5, 0.254], ["Zn", "1a", 0, 0, 0], ["Zn", "2g", 0, 0.5, 0.6262], ["Al", "1c", 0.5, 0.5, 0.5], ["Al", "1d", 0, 0, 0.5], ["Al", "2g", 0, 0.5, 0.8594], ["Sn", "1b", 0.5, 0.5, 0]], "relaxed_in": "r²SCAN", "starting_structure": "a calculated one from the Alexandria database"}, "ground_state": {"method": "r²SCAN", "program": "our DFT code", "energy_above_hull_meV_per_atom": 59, "magnetic_order": "none"}, "notes_on_the_results": {"notes": ["Within 1.5 eV of the Fermi level the density of states, per eV and atom and averaged over about 0.1 eV, is highest (0.62) at −0.80 eV. It stays above half of that from −2.98 to +0.08 eV, which reaches beyond those 1.5 eV. Within 1.5 eV of the Fermi level it is lowest (0.13) at +0.70 eV."]}, "run_times": {"this_property": ["Our DFT code, r²SCAN single point with density of states, 2 runs (10 atoms, 192 k-points, 1,350-point k-mesh for the density of states): 27 to 30 s each on 16 vCPUs (AMD EPYC).", "Of these, the runs added for the analysis of the shells (methods run: r²SCAN) used 8.0 vCPU-minutes.", "Of these, the runs added for the analysis of the Fermi level (methods run: r²SCAN) used 7.2 vCPU-minutes.", "A calculation may also rest on runs that weren't added for it."]}}